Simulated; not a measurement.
{"film": "amorphous In–Ga–Zn oxide (In:Ga:Zn = 2:3:1)", "defect": "two H in an oxygen vacancy", "method": "Plane-wave PAW DFT in VASP 6.6.1, with the potentials In_d, Ga_d_GW, Zn, O and H, at 450 eV, in a periodic amorphous cell of about 72 metal atoms, made self-consistent at the one k-point (¼, ¼, ¼). Each run begins with a rough one in PBEsol, which in a charged cell gives a BRMIX warning, as it starts from neutral atoms. Every run is a single point at a structure that r²SCAN relaxed in our DFT code, in a cell that a learned potential had quenched. A defect's structure is a minimum from a search about one site. It needn't be the lowest there, nor its charge the stable one. The cell has one defect for about 100 O, and a uniform background cancels any charge. Its O are matched to the perfect film's by the least movement, which also names any vacant site, and a distance from the defect is from the nearest of that site and its H. r²SCAN and LAK are meta-GGAs, and HSE06 is a screened hybrid. A shift is a core electron's binding energy, as XPS sees it, less its element's mean in the perfect cell. An initial-state shift has no hole, and is that of the depth of r²SCAN's 1s level, for the metals too. A shift with the hole comes from the cost in total energy of taking an electron from one atom's O 1s, In 3d, Ga 2p or Zn 2p shell and out of the cell, while the valence electrons relax, without spin, and the atoms and the other core electrons are held. That cost less the 1s level's depth is set against its mean over eight O, or two atoms of that metal, drawn at random from the perfect cell, and the difference is added to the initial-state shift. A defect's cell is aligned with the perfect one on the levels of the half of the atoms that lie furthest from the defect. The atoms described are any hydroxyl's O, the nearest metal to any H on metal and, where electrons are trapped, the nearby metal or pair of metals whose spheres gain most s electrons in r²SCAN. Beside an H, those must also match the metals that hold the electrons in our DFT code. If that leaves no O or no metal, the most changed one is added, which is that within 4 Å whose 1s level the defect moves most, up or down. In, Ga and Zn count as bonded to O within 2.65, 2.35 and 2.5 Å, and to H within 2.45, 2.2 and 2.25, and H to O within 1.3.", "film's_making": "The film is modelled by 8 cubic, periodic and stoichiometric cells of 174 atoms, with no surface and no hydrogen of their own. A learned potential cooled each from a melt, at 10 K/ps from 1,900 to 700 K, at no pressure. r²SCAN relaxed the cells to zero pressure, though a cube keeps a shear stress of about 1 GPa, and aged them: it put a vacancy (neutral, and +2) or a proton at each O, or a hydride beside each metal atom, relaxed, undid that and relaxed again, and kept any form that was over 0.04 eV lower with no O–O or metal–metal bond. A wider search can still find lower ones. A sputtered or ALD film isn't made so, and its structure may differ.", "known_errors": "An initial-state shift can have the wrong sign beside a defect: in our first 450 or so defects, r²SCAN's hole added 0.4 to 1.0 eV at a hydroxyl, and took 0.3 to 1.0 eV from a metal with trapped electrons, 0.2 ± 0.1 from a hydride's metal and 0.1 ± 0.2 from an O beside a vacancy. Beside a charged defect that was alone, with no free carriers, the shifts would be roughly 0.2 eV higher for each positive charge and lower for each negative one, which can be 100% of them, and that isn't added. The few drawn atoms leave the zero of the shifts with a hole unsure by about 0.04 eV, or 8% of a shift of 0.5 eV. In five defects' cells, a cutoff of 600 eV or four k-points moved r²SCAN's shifts by at most 0.01 eV, or 2% of their mean size. Between gases, such shifts were within about 5% of those of PySCF with all electrons, though each metal had only two or three gases. No larger cell was tried, and no second code has repeated a film.", "lab_check": "Against hydroxyls' measured O 1s shifts in eight crystalline hydroxides and oxyhydroxides, r²SCAN's were 14% (0.16 eV) off on average, mostly too small, which passes our bar of 25%. LAK's and HSE06's were 12% off. In amorphous InGaZnO₄, ZnGa₂O₄ and ZnAl₂O₄, seven separations of O 1s from a metal's line, less the same in that metal's own oxide, were 92% (0.23 eV) off in r²SCAN, which misses that bar, though the sources themselves scatter by 0.1 to 0.3 eV. The shifts of metal–metal bonds in GaSe and InSe had the right sign and were 33% too small, but are too few for a test. No shift at a vacancy or a hydride was checked.", "series": "XPS shifts: pairs of H in oxygen vacancies in amorphous In–Ga–Zn oxide (In:Ga:Zn = 2:3:1)", "cell": {"name": "cell 6, site 72", "atoms_with_no_defect": "In24 Ga36 Zn12 O102", "side_Å": 13.13, "film's_density_g/cm³": 5.81}, "charge": "+2", "hydrogen_is": "one H on metal and a hydroxyl", "metals_about_the_vacant_site_in_the_perfect_film": "InGa2", "atoms_within_4_Å_of_the_defect_or_described_below,_by_their_numbers_in_this_cell,_xyz_in_Å": "the vacant site: 0.30 -0.13 -0.12; H 173: 0.00 0.00 0.00; H 174: 1.40 -2.53 -2.72; O 111: 1.15 -3.07 -3.51; Ga 54: -0.93 -1.02 0.79; O 151: 2.41 -1.63 -1.64; In 16: 2.28 -1.05 0.42; Ga 32: 2.94 -0.67 -3.19; O 85: 0.64 -1.76 1.71; Ga 56: 1.06 -2.12 -5.13; Ga 46: -0.17 0.90 -2.35; O 116: -0.68 2.20 -1.18; In 12: 2.55 -4.69 -3.67; O 83: 4.02 -2.45 -3.46; O 78: 1.59 0.61 -2.52; Ga 26: 4.00 -2.66 -1.48; O 114: -1.95 -2.16 -0.21; O 153: 2.32 -0.76 -4.92; O 142: -2.21 -0.47 2.00; O 149: -1.60 -0.22 -2.65; O 89: 3.60 -4.53 -1.75; Ga 47: -2.77 -0.95 -1.40; O 143: -3.17 0.67 -0.57; O 140: 3.53 0.64 0.11; O 98: 0.77 -5.66 -4.36; O 124: -0.19 -0.89 -5.50; O 147: 0.53 0.92 3.47; O 166: 1.85 3.11 -0.73; O 159: 2.72 -0.40 2.60; O 125: 1.01 -3.58 -6.26; Ga 42: 1.00 -0.93 3.54; O 137: 3.58 -2.66 0.40; In 17: -1.57 0.79 3.54; In 19: -2.74 2.67 -1.10", "atoms": [{"line": "O 1s of atom 111", "is": "a hydroxyl's O", "neighbours_(and_how_many_O_each_metal_has)": "Ga at 1.89 Å (4 O), In at 2.14 Å (4 O); H at 0.990 Å", "from_the_defect_Å": 0.99, "in_the_perfect_film": "Ga at 1.84 Å (4 O), Ga at 2.00 Å (5 O), In at 2.08 Å (5 O)", "moved_from_there_Å": 0.54, "initial-state_shift_in_r²SCAN_eV": 0.83, "of_which_the_change_from_the_perfect_film_eV": 1.44, "shift_with_the_hole_eV": {"r²SCAN": 1.47, "LAK": 1.53, "HSE06": 1.51}}, {"line": "Ga 2p of atom 54", "is": "the nearest metal to an H on metal", "neighbours": "O at 1.83, 1.85 and 1.96 Å; H at 1.59 Å; nearest metal Ga at 2.86 Å", "from_the_defect_Å": 1.59, "in_the_perfect_film": "O at 1.84, 1.84, 1.84 and 1.92 Å; nearest metal Ga at 2.93 Å", "moved_from_there_Å": 0.11, "initial-state_shift_in_r²SCAN_eV": 0.65, "of_which_the_change_from_the_perfect_film_eV": 0.21, "shift_with_the_hole_eV": {"r²SCAN": 0.51, "LAK": 0.52, "HSE06": 0.51}}], "other_atoms_within_4_Å": {"columns": "the atom (and its neighbours), its distance from the defect in Å, its initial-state shift in r²SCAN, and the change in that from the perfect film, in eV", "rows": ["O 151 (InGa2) 1.73 0.00 0.79", "In 16 (5 O, was 6 O) 2.24 0.83 0.68", "Ga 32 (5 O) 2.47 0.13 0.53", "O 85 (InGa2Zn) 2.47 1.41 0.33", "Ga 56 (4 O) 2.47 0.14 0.47", "Ga 46 (4 O) 2.50 0.00 0.22", "O 116 (InGa2) 2.59 -0.14 0.12", "In 12 (4 O, was 5 O) 2.62 0.54 0.38", "O 83 (Ga3, was InGa3) 2.73 0.05 0.15", "O 78 (InGa2, was In2Ga2) 2.82 -0.28 -0.14", "Ga 26 (5 O) 2.88 0.09 0.20", "O 114 (InGa2) 2.92 0.24 -0.01", "O 153 (InGa2) 2.97 0.05 0.61", "O 142 (InGa2) 3.02 0.43 0.06", "O 149 (Ga3) 3.10 -0.01 0.01", "O 89 (InGaZn2) 3.13 0.69 0.17", "Ga 47 (4 O) 3.24 0.03 -0.09", "O 143 (InGa2) 3.29 -0.27 -0.04", "O 140 (In2Ga) 3.32 0.52 0.22", "O 98 (InGaZn) 3.58 -0.25 0.06", "O 124 (In2Ga) 3.60 -0.32 0.12", "O 147 (InGa2) 3.63 0.44 0.29", "O 166 (InGa2) 3.65 -0.34 -0.11", "O 159 (In2Ga2) 3.65 0.60 0.16", "O 125 (Ga3) 3.72 0.69 0.21", "Ga 42 (5 O) 3.79 0.68 0.19", "O 137 (In2Ga) 3.81 -0.24 0.22", "In 17 (5 O, was 6 O) 3.95 0.33 0.25", "In 19 (5 O) 3.98 -0.46 -0.05"]}, "initial-state_shifts_in_r²SCAN_of_the_cell's_100_O_other_than_a_hydroxyl's": {"mean_change_from_the_perfect_film_of_the_19_within_4_Å_eV": 0.17, "greatest_eV": {"here": 1.41, "at_the_same_sites_in_the_perfect_film": 1.09}, "number_over_+0.8_eV": {"here": 1, "at_the_same_sites_in_the_perfect_film": 1}}, "rough_addition_to_the_shifts_beside_the_defect_if_it_were_alone,_with_no_background_or_free_carriers,_as_a_point_charge_in_the_film's_calculated_static_permittivity_eV": 0.4, "mean_seconds_for_one_hole_on_16_vCPUs,_with_the_last_two_starting_from_r²SCAN's_orbitals": {"the start in PBEsol": 315, "r²SCAN": 504, "LAK": 642, "HSE06": 3129}, "run_times": ["r²SCAN ground state, with core levels and field gradients, in VASP, 2 runs (174 to 175 atoms): 623 to 742 s each on 16 vCPUs (AMD EPYC, Intel Xeon).", "single points with a core hole in r²SCAN, then LAK, then HSE06, in VASP, 2 runs (175 atoms): 4,456 to 4,728 s each on 16 vCPUs (AMD EPYC, Intel Xeon).", "LAK ground state, with core levels and field gradients, in VASP (175 atoms): 825 s on 16 vCPUs (AMD EPYC).", "HSE06 ground state, with core levels and field gradients, in VASP (175 atoms): 3,381 s on 16 vCPUs (AMD EPYC)."]}